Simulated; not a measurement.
{"formula": "NbMn4In", "space_group": "F-43m", "property": "Bader charges", "method": {"name": "r²SCAN, with Bader's analysis of the density", "program": "our DFT code", "known_error": "In our tests on over 100 crystals, our DFT code's and VASP's mean charges of an element differed by 0.01 e in the median, and by about 0.3 e at most, in perchlorates, where our DFT code's match a calculation with all the electrons."}, "notes": ["A Bader charge is not an oxidation state: in a salt it's usually smaller, and in an alloy it also counts how the atoms share the space.", "Our own script averages the atoms' charges, and gives any maximum of the density on a bond between two like atoms of a non-metal or metalloid to those atoms.", "Electrons between the atoms, as in an electride, count as an atom's unless the density has a maximum there.", "The remaining notes are on the crystal's structure and ground state.", "r²SCAN can give a metal moments that are too large, or that the real one lacks, and can choose the wrong order."], "caution": "The crystal's structure or ground state is in some doubt; see the notes after the results.", "values": {"mean_charges_e": {"Nb": 0.72, "Mn": -0.17, "In": -0.06}, "mean_basin_volumes_Å3": {"Nb": 16.5, "Mn": 13.5, "In": 18.3}}, "structure": {"cell": {"a": 7.077}, "sites": [["Nb", "4a", 0, 0, 0], ["Mn", "16e", 0.6244, 0.6244, 0.6244], ["In", "4c", 0.25, 0.25, 0.25]], "relaxed_in": "r²SCAN", "starting_structure": "a calculated one from the Alexandria database"}, "ground_state": {"method": "r²SCAN", "program": "our DFT code", "energy_above_hull_meV_per_atom": 91, "magnetic_order": "antiferromagnetic"}, "notes_on_the_results": {"notes": ["The remaining notes are on the crystal's structure and ground state.", "In its magnetic order, a distortion shifts atoms by up to 0.03 Å, which is averaged out in the structure that is given."]}, "run_times": {"this_property": ["Our DFT code, r²SCAN single point with Bader charges (12 atoms, 490 k-points, spin-polarised): 31 s on 16 vCPUs (AMD EPYC)."]}}